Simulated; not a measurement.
{"material": "amorphous SiO₂/largely crystalline HfO₂ with an oxide layer of 50% P and 50% V, at 10.9×10¹⁴ cations/cm²", "family": "thinner and thicker dipole layers between amorphous silica and largely crystalline hafnia", "design": {"dopant": "P", "codopant": "V", "share": 50, "cations": 12}, "added_cations_1e14_per_cm2": {"P": 5.44, "V": 5.44}, "method": "Learned potentials made this structure. NEP89 quenched the two films, and PET-MAD relaxed them, and then, with every mass set to 25 u, melted the middle of the stack at 5000 K, held it at 3200 K for 4.5 ps, cooled it to 1400 K in 9 ps and then to 100 K, and relaxed it. r²SCAN at 500 eV (PAW, Γ point, dipole correction) then relaxed it for up to 12 steps, towards 0.12 eV/Å. Atoms tagged 0 stayed where the potentials put them, and those tagged 2 moved as one body. The undoped stacks' and crystalline oxides' values were calculated beforehand in the DFT code, with the same PAW files. A threshold shift is the vacuum step of a blank, which is the same stack with a layer of HfO₂, less this stack's. In trials with P alone, at eight cations a cell, no chain of bonds joined the silica to the hafnia in 3 of 16 cells. The shift of such a cell is that of two separate faces with the oxide between them, and not of a bonded gate stack. The blank's layer has as many cations as this one. What HSE06 adds to the blank is taken from a blank with eight. No cell was tested for whether bonds still join the silica to the hafnia.", "check_against_measurements": "At this dose the method failed its check. With La, Al and Y, mean shifts from the blank were 0.37 V off, where predicting no shift gives 0.29, though the three came out in the measured order. From the stack with no layer, which wasn't the check's zero, they were 0.20 V off. The measured values were interpolated or scaled from other doses, and the other elements and quantities are unchecked at this one. No measured shift was compared for P. No measured shift was compared for V.", "limits": "There is no silicon channel, gate metal or fixed charge, and the layer was put at the interface by hand. The potentials have no explicit long-range electrostatics. PET-MAD's energies favour large dipoles more than r²SCAN's do, so it probably exaggerates differences between layers. The slab's free faces can set its gap. The melt's height is fixed by an assumed volume for each oxide, which the added thickness mostly repeats.", "note": "This is one small glass. Its step scatters from glass to glass by 0.6 to 1.2 V, depending on the layer, so only the mean of many is a prediction. A state's shares are as the DFT code divides it among the atoms, and another division would give other shares.", "zero_of_the_shifts": "The blank only adds HfO₂ to HfO₂, which should shift nothing, yet its vacuum step lies 0.41 ± 0.05 V from that of the stack with no layer, for an unknown cause. So the zero of these shifts is unsure by about that much, and those from the blank were mostly more negative than the measured ones.", "r2SCAN": {"vacuum_step_hafnia_less_silica_eV": -0.123, "slab_gap_eV": 1.336, "highest_filled_state_shares": {"O": 0.96, "Si": 0.0, "Hf": 0.04, "V": 0.0, "P": 0.0}, "lowest_empty_state_shares": {"O": 0.26, "Si": 0.02, "Hf": 0.0, "V": 0.72, "P": 0.01}, "threshold_shift_V": -1.755, "largest_force_left_eV_per_angstrom": 0.112, "dopants": {"P": {"effective_coordination_number": 3.9, "oxygen_bond_angstrom": 1.534, "share_of_its_oxygens_on_Si": 0.21, "share_of_its_oxygens_on_Hf": 0.42}, "V": {"effective_coordination_number": 3.84, "oxygen_bond_angstrom": 1.718, "share_of_its_oxygens_on_Si": 0.12, "share_of_its_oxygens_on_Hf": 0.54}}, "Si_O_Si_bridges": 44, "oxygens_on_one_Si": 8, "O_O_bonds": 0}, "structure_from_the_learned_potentials": {"cell_angstrom": [10.5, 10.5, 32.0], "elements": "O O O O O O Si O O O O Si O Si O O O O O O Si Si O O O Si O O Si Si O O Si O O O Si Si O O O Si O Si O Si O O O O O Si Si Si O O Si Si O Si O Si O Si O O O Si O O O Si O O O Hf O O O Hf Hf Hf O O O Hf Hf O O O O O O O O O O O Hf O O Hf O Hf O Hf O O Hf Hf O O Hf O O Hf Hf Hf O O O O O Hf Hf Hf O O O O O O Hf O O O Hf Hf O O Hf Hf O O O O O O O O V O V O O P O P O O P O O O O O V O V O P O P O V V O O O O O O O O P O", "tags": "100011010110110101000100011010111101001101001011100110001101101100100010121122221211212212122221111112212112212121122112222121111212211211122212111111111111111111111111111111111111111111", "positions_angstrom": [[10.361, 5.022, 12.391], [0.661, 9.747, 8.152], [6.392, 0.08, 5.887], [7.056, 6.276, 7.777], [8.707, 1.803, 12.169], [6.564, 4.522, 9.697], [3.548, 4.322, 8.399], [3.349, 9.393, 13.608], [1.014, 5.761, 5.529], [1.547, 9.008, 10.332], [8.273, 9.845, 12.934], [2.032, 4.522, 5.828], [4.568, 6.72, 11.588], [7.498, 9.2, 9.698], [0.21, 8.219, 6.034], [8.61, 2.156, 9.469], [8.786, 9.761, 6.877], [3.583, 5.46, 9.526], [6.623, 9.384, 8.301], [3.448, 2.837, 9.046], [7.683, 5.137, 8.708], [2.896, 9.931, 10.359], [4.848, 4.446, 7.43], [6.923, 8.059, 5.952], [3.56, 4.6, 5.176], [10.326, 6.01, 9.502], [4.688, 4.136, 11.524], [0.083, 6.417, 7.94], [0.168, 9.63, 9.685], [8.781, 2.547, 7.901], [6.677, 8.053, 10.512], [2.351, 5.139, 11.826], [0.5, 7.923, 14.976], [2.604, 0.615, 11.436], [0.452, 0.403, 5.774], [1.104, 2.77, 11.634], [10.4, 6.648, 6.33], [6.131, 1.59, 6.454], [0.622, 4.632, 9.864], [8.937, 7.408, 12.752], [1.228, 3.154, 5.379], [0.991, 4.34, 11.429], [7.602, 1.926, 7.014], [0.953, 1.858, 6.34], [0.191, 6.978, 10.806], [5.069, 4.354, 5.823], [8.742, 5.827, 9.709], [4.228, 9.089, 10.576], [6.479, 2.349, 11.069], [2.431, 1.623, 6.95], [10.278, 2.245, 7.394], [1.117, 1.177, 11.634], [7.845, 1.569, 10.767], [3.51, 1.493, 8.142], [5.62, 2.829, 5.503], [5.017, 1.381, 7.608], [5.273, 8.144, 11.337], [6.227, 3.922, 11.161], [8.871, 6.285, 5.844], [3.776, 5.402, 11.131], [0.094, 0.558, 10.495], [7.275, 6.494, 6.185], [7.148, 4.597, 12.328], [10.376, 6.643, 12.381], [2.263, 4.556, 7.44], [8.531, 4.134, 7.77], [7.364, 0.075, 10.516], [10.399, 9.663, 6.706], [6.222, 5.468, 5.43], [3.064, 0.186, 8.951], [0.862, 7.18, 13.571], [7.186, 9.444, 6.766], [10.004, 6.984, 15.872], [3.982, 10.227, 26.812], [3.679, 0.027, 20.884], [7.792, 9.144, 19.407], [9.219, 2.58, 24.81], [7.479, 7.787, 26.766], [7.484, 10.23, 26.814], [5.73, 3.828, 26.394], [4.026, 5.194, 21.443], [7.481, 1.17, 25.289], [7.407, 3.142, 20.399], [6.711, 1.674, 22.34], [3.98, 2.534, 26.761], [8.87, 1.218, 17.3], [3.985, 6.414, 25.288], [9.232, 0.05, 25.0], [3.858, 0.976, 23.226], [3.979, 4.977, 26.82], [8.85, 8.39, 20.877], [2.225, 2.574, 24.809], [0.485, 4.974, 26.824], [9.227, 7.828, 24.808], [5.734, 0.051, 24.997], [7.784, 3.824, 22.786], [10.499, 6.722, 23.043], [5.442, 3.26, 17.104], [2.45, 9.988, 22.575], [7.674, 6.571, 23.118], [7.03, 5.701, 18.929], [5.734, 9.079, 26.386], [5.727, 2.578, 24.806], [5.824, 7.572, 22.713], [7.48, 4.979, 26.824], [9.415, 8.428, 22.769], [3.633, 2.182, 15.271], [0.475, 2.532, 26.764], [9.229, 3.829, 26.398], [5.446, 0.079, 22.168], [5.733, 5.298, 25.004], [4.274, 8.934, 22.772], [7.482, 6.417, 25.294], [6.125, 10.094, 20.306], [1.243, 1.392, 22.644], [2.235, 9.076, 26.387], [0.485, 6.411, 25.291], [8.502, 4.42, 19.176], [9.101, 2.991, 17.949], [2.241, 7.823, 24.802], [7.474, 2.536, 26.767], [3.989, 7.785, 26.76], [9.233, 5.302, 25.012], [9.296, 5.153, 22.623], [3.981, 1.165, 25.286], [5.394, 6.686, 18.824], [0.414, 3.922, 23.083], [8.493, 0.36, 18.999], [6.964, 9.248, 22.73], [0.49, 7.782, 26.758], [5.488, 3.844, 21.817], [2.233, 5.296, 25.001], [9.232, 9.081, 26.392], [0.466, 9.543, 23.046], [6.04, 8.55, 18.393], [0.483, 10.223, 26.817], [4.479, 10.165, 19.072], [5.667, 1.759, 15.535], [3.716, 8.116, 19.161], [2.23, 0.048, 24.998], [0.48, 1.164, 25.291], [2.231, 3.828, 26.394], [10.331, 10.208, 17.287], [5.734, 7.827, 24.802], [9.535, 5.729, 17.902], [0.522, 0.705, 13.089], [8.748, 8.145, 17.8], [5.494, 0.125, 14.36], [4.195, 6.218, 23.138], [1.648, 8.544, 15.868], [6.109, 6.889, 15.567], [9.877, 9.063, 14.457], [4.405, 3.183, 18.403], [2.374, 10.255, 18.512], [1.82, 8.704, 21.047], [6.836, 3.12, 21.82], [8.463, 4.622, 14.502], [8.558, 8.558, 13.737], [2.814, 3.597, 21.894], [2.849, 2.604, 17.611], [7.142, 4.457, 13.911], [9.148, 8.965, 9.645], [7.627, 6.438, 16.422], [7.068, 1.017, 16.642], [5.092, 6.329, 16.745], [4.811, 1.863, 19.309], [9.329, 0.776, 13.437], [7.501, 8.185, 14.684], [1.762, 2.937, 23.008], [5.028, 8.249, 15.091], [4.771, 9.33, 13.956], [4.281, 0.611, 17.003], [3.05, 1.487, 16.5], [6.132, 5.668, 14.308], [2.144, 7.68, 19.792], [1.333, 9.547, 17.4], [5.673, 8.788, 12.761], [9.121, 1.328, 14.94], [2.404, 6.139, 20.454], [6.367, 3.164, 14.241], [1.078, 8.012, 18.431], [4.353, 4.73, 19.274], [1.816, 0.693, 16.216], [9.514, 5.022, 20.731], [8.996, 6.847, 17.068], [5.378, 6.737, 20.886]]}, "structure_after_r2SCAN": {"cell_angstrom": [10.5, 10.5, 32.0], "elements": "O O O O O O Si O O O O Si O Si O O O O O O Si Si O O O Si O O Si Si O O Si O O O Si Si O O O Si O Si O Si O O O O O Si Si Si O O Si Si O Si O Si O Si O O O Si O O O Si O O O Hf O O O Hf Hf Hf O O O Hf Hf O O O O O O O O O O O Hf O O Hf O Hf O Hf O O Hf Hf O O Hf O O Hf Hf Hf O O O O O Hf Hf Hf O O O O O O Hf O O O Hf Hf O O Hf Hf O O O O O O O O V O V O O P O P O O P O O O O O V O V O P O P O V V O O O O O O O O P O", "tags": "100011010110110101000100011010111101001101001011100110001101101100100010121122221211212212122221111112212112212121122112222121111212211211122212111111111111111111111111111111111111111111", "positions_angstrom": [[10.32, 4.889, 12.32], [0.661, 9.747, 8.152], [6.392, 0.08, 5.887], [7.056, 6.276, 7.777], [8.649, 1.75, 12.149], [6.572, 4.501, 9.688], [3.548, 4.322, 8.399], [3.393, 9.198, 13.504], [1.014, 5.761, 5.529], [1.583, 8.914, 10.262], [8.32, 9.724, 12.98], [2.032, 4.522, 5.828], [4.546, 6.662, 11.582], [7.511, 9.122, 9.684], [0.21, 8.219, 6.034], [8.624, 2.101, 9.455], [8.786, 9.761, 6.877], [3.577, 5.452, 9.525], [6.623, 9.384, 8.301], [3.448, 2.837, 9.046], [7.683, 5.137, 8.708], [2.913, 9.868, 10.335], [4.848, 4.446, 7.43], [6.923, 8.059, 5.952], [3.56, 4.6, 5.176], [10.335, 5.975, 9.5], [4.684, 4.07, 11.491], [0.083, 6.417, 7.94], [0.176, 9.535, 9.678], [8.781, 2.547, 7.901], [6.677, 7.958, 10.451], [2.336, 5.033, 11.799], [0.475, 7.678, 15.022], [2.585, 0.503, 11.453], [0.452, 0.403, 5.774], [1.09, 2.667, 11.549], [10.4, 6.648, 6.33], [6.131, 1.59, 6.454], [0.619, 4.58, 9.816], [8.927, 7.288, 12.742], [1.228, 3.154, 5.379], [0.981, 4.242, 11.378], [7.602, 1.926, 7.014], [0.953, 1.858, 6.34], [0.208, 6.91, 10.825], [5.069, 4.354, 5.823], [8.749, 5.814, 9.705], [4.26, 9.042, 10.534], [6.432, 2.258, 10.951], [2.431, 1.623, 6.95], [10.278, 2.245, 7.394], [1.103, 1.076, 11.644], [7.829, 1.501, 10.734], [3.51, 1.493, 8.142], [5.62, 2.829, 5.503], [5.017, 1.381, 7.608], [5.282, 8.064, 11.296], [6.218, 3.834, 11.122], [8.871, 6.285, 5.844], [3.765, 5.339, 11.132], [0.07, 0.424, 10.534], [7.275, 6.494, 6.185], [7.16, 4.424, 12.31], [10.353, 6.508, 12.384], [2.263, 4.556, 7.44], [8.531, 4.134, 7.77], [7.417, -0.019, 10.528], [10.399, 9.663, 6.706], [6.222, 5.468, 5.43], [3.064, 0.186, 8.951], [0.832, 6.95, 13.607], [7.186, 9.444, 6.766], [9.981, 6.758, 15.934], [3.641, 9.918, 26.811], [3.488, -0.224, 20.837], [7.613, 8.902, 19.414], [8.877, 2.272, 24.809], [7.137, 7.478, 26.765], [7.143, 9.921, 26.813], [5.388, 3.519, 26.393], [3.687, 4.959, 21.402], [7.14, 0.861, 25.288], [7.094, 2.952, 20.317], [6.339, 1.444, 22.22], [3.639, 2.226, 26.76], [8.75, 1.005, 17.383], [3.643, 6.106, 25.287], [8.89, -0.258, 24.999], [3.536, 0.687, 23.211], [3.638, 4.669, 26.819], [8.582, 8.08, 20.886], [1.883, 2.265, 24.808], [0.143, 4.665, 26.823], [8.885, 7.519, 24.808], [5.392, -0.257, 24.996], [7.423, 3.551, 22.738], [10.176, 6.419, 23.055], [5.344, 3.043, 17.068], [2.15, 9.717, 22.547], [7.346, 6.273, 23.119], [6.873, 5.57, 18.944], [5.393, 8.771, 26.385], [5.386, 2.269, 24.805], [5.504, 7.282, 22.716], [7.138, 4.67, 26.823], [9.118, 8.137, 22.792], [3.599, 1.921, 15.166], [0.133, 2.223, 26.764], [8.887, 3.52, 26.398], [5.153, -0.194, 22.154], [5.392, 4.99, 25.003], [3.948, 8.647, 22.743], [7.14, 6.109, 25.293], [5.949, 9.874, 20.287], [0.949, 1.123, 22.57], [1.894, 8.768, 26.386], [0.144, 6.103, 25.291], [8.303, 4.225, 19.192], [8.932, 2.796, 17.979], [1.899, 7.515, 24.801], [7.133, 2.227, 26.766], [3.647, 7.476, 26.759], [8.892, 4.993, 25.011], [8.966, 4.844, 22.669], [3.64, 0.857, 25.286], [5.191, 6.459, 18.815], [0.07, 3.59, 23.152], [8.376, 0.113, 19.044], [6.645, 8.963, 22.731], [0.149, 7.474, 26.758], [5.144, 3.606, 21.712], [1.892, 4.987, 25.001], [8.891, 8.772, 26.391], [0.182, 9.24, 23.04], [5.884, 8.301, 18.376], [0.141, 9.914, 26.816], [4.335, 9.952, 19.056], [5.633, 1.583, 15.512], [3.531, 7.923, 19.128], [1.888, -0.261, 24.997], [0.139, 0.855, 25.29], [1.889, 3.519, 26.393], [10.231, 10.054, 17.213], [5.393, 7.518, 24.801], [9.441, 5.528, 17.979], [0.486, 0.65, 13.102], [8.64, 7.94, 17.803], [5.495, -0.073, 14.362], [3.868, 5.917, 23.106], [1.641, 8.317, 15.87], [6.099, 6.686, 15.557], [9.893, 8.845, 14.499], [4.239, 2.965, 18.327], [2.226, 10.1, 18.47], [1.561, 8.52, 20.96], [6.494, 2.89, 21.727], [8.483, 4.418, 14.466], [8.57, 8.414, 13.773], [2.45, 3.396, 21.887], [2.734, 2.382, 17.463], [7.15, 4.266, 13.895], [9.157, 8.86, 9.598], [7.598, 6.205, 16.409], [7.003, 0.78, 16.607], [5.053, 6.112, 16.697], [4.601, 1.658, 19.272], [9.282, 0.719, 13.414], [7.501, 8.017, 14.696], [1.444, 2.655, 23.005], [5.013, 8.025, 15.014], [4.799, 9.141, 13.914], [4.204, 0.385, 16.953], [2.995, 1.238, 16.392], [6.138, 5.457, 14.289], [1.933, 7.5, 19.706], [1.236, 9.39, 17.335], [5.739, 8.668, 12.718], [9.068, 1.216, 14.923], [2.146, 5.937, 20.332], [6.394, 2.959, 14.208], [0.912, 7.832, 18.326], [4.122, 4.508, 19.163], [1.773, 0.433, 16.09], [9.272, 4.704, 20.788], [8.941, 6.635, 17.108], [5.083, 6.473, 20.866]]}, "run_times": ["melt and quench of 2 cells with the learned potential PET-MAD, 64 runs (186 atoms): 2,482 to 6,458 s each on 4 vCPUs (AMD EPYC, Intel Xeon).", "r²SCAN relaxation, 127 runs (186 atoms): 178 to 1,046 s each on 16 vCPUs (AMD EPYC, Intel Xeon).", "HSE06 single point, 4 runs (186 atoms): 775 to 1,343 s each on 16 vCPUs (AMD EPYC, Intel Xeon)."]}